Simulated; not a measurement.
{"formula": "NaBC4O8", "space_group": "Cmcm", "property": "refractive index and optical absorption", "method": {"name": "r²SCAN by independent particles, moved to HSE06's gap, without excitons, local fields, phonons or spin–orbit coupling", "program": "dft", "known_error": "In our tests on 54 crystals with direct gaps over 1.2 eV, it missed the refractive index measured below the gap by 3% on average, while Abbe numbers were about a quarter too high, and absorption near the edge was often only half the measured."}, "notes": ["Local fields, which are strong in a molecule or a molecular ion, would lower the index most along its bonds, and can halve the birefringence, though they hardly changed a carbonate's.", "Coordinates of k are in the reciprocal axes of the conventional cell.", "The remaining notes are on the crystal's structure and ground state.", "The gap in r²SCAN is typically 20 to 30% too narrow, by our tests."], "values": {"refractive_index_at_long_wavelengths": 1.57, "electronic_permittivity": 2.47, "refractive_index_at_589_nm": 1.59, "refractive_index_at_589_nm_by_polarisation": {"along a": 1.51, "along b": 1.76, "along c": 1.48}, "birefringence_at_long_wavelengths": 0.268, "birefringence_at_589_nm": 0.284, "abbe_number": 50, "onset_of_direct_absorption_at_1_per_μm_eV": 5.54, "onset_above_band_gap_eV": 0.13, "onset_of_direct_absorption_at_10_per_μm_eV": 5.84, "direct_absorption_at_589_nm_per_μm": 0, "efficiency_of_an_ideal_solar_cell_0.5_μm_thick_by_direct_absorption_percent": 0.0}, "structure": {"cell": {"a": 8.075, "b": 10.301, "c": 7.795}, "sites": [["Na", "4c", 0, 0.068, 0.25], ["B", "4c", 0, 0.5671, 0.25], ["C", "8f", 0, 0.2247, 0.652], ["C", "8g", 0.0948, 0.3587, 0.25], ["O", "8f", 0, 0.1288, 0.5632], ["O", "8f", 0, 0.3465, 0.5997], ["O", "8g", 0.1458, 0.48, 0.25], ["O", "8g", 0.1793, 0.2621, 0.25]], "relaxed_in": "r²SCAN", "starting_structure": "a measured one from the Crystallography Open Database"}, "ground_state": {"method": "r²SCAN", "program": "dft", "energy_above_hull_meV_per_atom": 82, "magnetic_order": "none"}, "notes_on_the_results": {"notes": ["Every transition is moved up by 1.37 eV, which makes the least direct gap 5.46 eV, as in HSE06. The band gap in HSE06 is 5.41 eV, and without phonons nothing is absorbed between the two.", "The transition across r²SCAN's least direct gap, at a point near k = (0, 0, 0.3), is forbidden or nearly so: its Kane energy 2|p|²/m is under 0.01 eV. The first transition at that point whose mean Kane energy is 1 eV or more lies 1.96 eV higher.", "Some polarisation reaches 1 per μm at 5.53 eV, and at 5.77 eV all of them do, a spread of 0.24 eV. By axis, it is first reached at 5.53 eV along a, 5.77 eV along b and 5.54 eV along c.", "Up to 12 eV, the mean ε₂, smoothed, has 7 peaks, of which the lowest in energy and the most prominent are 0.65 at 6.0 eV, 2.5 at 6.8 eV, 3.0 at 7.7 eV and 3.0 at 10.4 eV.", "The onsets share the error of HSE06's gap. In our tests on crystals other than halides to which it gave 4 to 6 eV, HSE06 missed 14 measured band gaps by 0.4 eV on average, nearly always too narrow, and 28 edges of absorption by as much, either way."]}, "run_times": {"this_property": ["HSE06 single point with band energies (28 atoms, 3×3×3 k-mesh, bands at 10 k-points): 24 s on 16 vCPUs (AMD EPYC).", "r²SCAN single point with independent-particle optics, 2 runs (28 atoms, 60 k-points): 23 s (1 k-point for the optics, 45 empty bands) and 7.3 min (75 empty bands) on 4 vCPUs (AMD EPYC).", "Together these used 37 vCPU-minutes."]}}